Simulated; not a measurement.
{"formula": "Mg3Pd4In4", "space_group": "Immm", "property": "electric field gradients and quadrupole couplings", "method": {"name": "r²SCAN", "program": "our DFT code", "known_error": "In our tests on 74 crystals, 83 quadrupole couplings of various elements lay typically 10% from the measured ones, and within 25% four times in five, though small ones can be far off."}, "notes": ["The gradients are for atoms at rest. Vzz is the tensor's principal value of largest size. A coupling is the size of eQVzz/h, for the isotope's tabulated quadrupole moment Q (Stone, IAEA, INDC(NDS)-0833, 2021). A site's number counts its element's sites in the structure's order.", "Spin–orbit coupling is left out, which can move the gradients at and beside In. In our tests it moved some heavy elements' by next to nothing, and Bi's in Bi₂Se₃ by over half."], "caution": "Some of these results are doubtful; see the notes after them.", "values": {"sites": {"Mg1": {"Vzz_1e21_V_per_m2": 2.53, "asymmetry": 0.35, "isotope": "25Mg", "quadrupole_coupling_size_MHz": 12.2, "highest_NQR_line_MHz": 3.57}, "Mg2": {"Vzz_1e21_V_per_m2": 0.93, "asymmetry": 0.45, "isotope": "25Mg", "quadrupole_coupling_size_MHz": 4.5, "highest_NQR_line_MHz": 1.3}, "Pd1": {"Vzz_1e21_V_per_m2": 1.24, "asymmetry": 0.58, "isotope": "105Pd", "quadrupole_coupling_size_MHz": 19.7, "highest_NQR_line_MHz": 5.6}, "Pd2": {"Vzz_1e21_V_per_m2": 2.48, "asymmetry": 0.54, "isotope": "105Pd", "quadrupole_coupling_size_MHz": 39.5, "highest_NQR_line_MHz": 11.3}, "In": {"Vzz_1e21_V_per_m2": -12.5, "asymmetry": 0.47, "Vzz_axis": "at 25° to its shortest bond (to Pd)", "isotope": "115In", "quadrupole_coupling_size_MHz": 234, "highest_NQR_line_MHz": 38.2}}}, "structure": {"cell": {"a": 3.182, "b": 8.035, "c": 16.28}, "sites": [["Mg", "2a", 0, 0, 0], ["Mg", "4j", 0.5, 0, 0.4065], ["Pd", "4h", 0, 0.2107, 0.5], ["Pd", "4i", 0, 0, 0.262], ["In", "8l", 0, 0.3072, 0.3403]], "relaxed_in": "r²SCAN", "starting_structure": "a calculated one from the Alexandria database"}, "ground_state": {"method": "r²SCAN", "program": "our DFT code", "energy_above_hull_meV_per_atom": 69, "magnetic_order": "none"}, "notes_on_the_results": {"notes": ["By Löwdin's projections, In's p orbital along the axis of Vzz holds 0.89 electrons, and the two across it 0.71 each on average. These counts move charge from anions to cations, so they compare only between sites with like neighbours, and to about 0.03 electron. In our tests an imbalance of under 0.2 electron followed the gradient poorly.", "The gradient at Pd1 and Pd2 is what is left of large parts that cancel. In our repeats of gradients over 0.3 × 10²¹ V/m² that passed our other checks, our DFT code's and VASP's sizes differed by over a quarter at 3 of 36 sites of Pd and 12 of 55 of Pt.", "At Mg1, Mg2, Pd1 and Pd2, a coarser mesh of k-points may change the gradient by up to a quarter, or by 0.04 × 10²¹ V/m² where it is small."]}, "run_times": {"this_property": ["Our DFT code, r²SCAN single point with electric field gradients, 2 runs (11 atoms): 8 s (480 k-points) and 18 s (900 k-points) on 16 vCPUs (Intel Xeon).", "Our DFT code, r²SCAN single point (11 atoms, 480 k-points): 13 s on 16 vCPUs (AMD EPYC).", "Together these used 10 vCPU-minutes."]}}